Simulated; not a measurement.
{"formula": "SrCrO(AsO4)", "space_group": "C2/c", "property": "refractive index and optical absorption", "method": {"name": "r²SCAN+U by independent particles, moved to HSE06's gap, without excitons, local fields, phonons or spin–orbit coupling", "program": "dft", "known_error": "We have no test on magnets, and in our tests on 54 other crystals with direct gaps over 1.2 eV, it missed the refractive index measured below the gap by 3% on average."}, "notes": ["In a magnet one shift for all transitions is crude, and those within an ion's own shell, which colour many such crystals, are missing.", "The onsets share the error of HSE06's gap. In our tests on 44 magnetic insulators of 3d metals, HSE06 missed the measured gap, mostly an edge of absorption, by 0.7 eV on average, and was usually too wide.", "The remaining notes are on the crystal's structure and ground state.", "In our tests on oxides, the gap in r²SCAN with a U missed measured ones by 0.5 eV on average, and was about as often too wide as too narrow.", "r²SCAN+U can choose the wrong magnetic order, or give one to a crystal that really has none."], "structure": {"cell": {"a": 6.819, "b": 9.055, "c": 7.138, "beta": 113.54}, "sites": [["Sr", "4e", 0, 0.3276, 0.25], ["Cr", "4a", 0, 0, 0], ["As", "4e", 0, 0.6875, 0.25], ["O", "4e", 0, 0.0666, 0.25], ["O", "8f", 0.1022, 0.2078, 0.6134], ["O", "8f", 0.1838, 0.425, 0.9219]], "relaxed_in": "r²SCAN+U (U = 1 eV on Cr)", "starting_structure": "a calculated one from the Alexandria database"}, "values": {"refractive_index_at_long_wavelengths": 1.89, "electronic_permittivity": 3.58, "refractive_index_at_589_nm": 1.93, "refractive_index_at_589_nm_by_polarisation": {"nearly perpendicular to the bc plane": 1.86, "along b": 1.9, "at 8° from c": 2.03}, "birefringence_at_long_wavelengths": 0.155, "birefringence_at_589_nm": 0.171, "abbe_number": 29, "onset_of_direct_absorption_at_1_per_μm_eV": 3.43, "onset_above_band_gap_eV": 0.18, "onset_of_direct_absorption_at_10_per_μm_eV": 4.97, "direct_absorption_at_589_nm_per_μm": 0, "efficiency_of_an_ideal_solar_cell_0.5_μm_thick_by_direct_absorption_percent": 1.4}, "ground_state": {"method": "r²SCAN+U", "program": "dft", "energy_above_hull_meV_per_atom": 63, "magnetic_order": "antiferromagnetic"}, "notes_on_the_results": {"notes": ["Every transition is moved up by 1.46 eV, which makes the least direct gap 3.41 eV, as in HSE06. The band gap in HSE06 is 3.25 eV, and without phonons nothing is absorbed between the two.", "The transition across r²SCAN+U's least direct gap is weak: its Kane energy 2|p|²/m is 0.07 eV, as a mean over polarisations. That is summed over the 2 transitions within about 0.03 eV of the lowest. The first transition at that point whose mean Kane energy is 1 eV or more lies 2.15 eV higher.", "Some polarisation reaches 1 per μm at 3.41 eV, and at 3.54 eV all of them do, a spread of 0.13 eV. The first polarisation lies nearly perpendicular to the bc plane and the last at 17° from c, 82° apart.", "Up to 10 eV, the mean ε₂, smoothed by 0.1 eV, has peaks of 0.36 at 3.7 eV, 2.4 at 5.6 eV, 2.9 at 7.0 eV and 3.4 at 8.2 eV."]}, "run_times": {"this_property": ["HSE06 single point with band energies (32 atoms, 3×3×3 k-mesh, bands at 8 k-points, spin-polarised): 68 s on 16 vCPUs (AMD EPYC).", "r²SCAN+U single point with independent-particle optics (32 atoms, 100 k-points, 50-point k-mesh for the optics, 268 bands, k·p interpolation between the k-points, spin-polarised): 2.2 min on 16 vCPUs (AMD EPYC).", "r²SCAN+U single point with independent-particle optics (32 atoms, 100 k-points, 1 k-point for the optics, 85 empty bands, spin-polarised): 79 s on 16 vCPUs (AMD EPYC).", "Together these used 75 vCPU-minutes."]}}